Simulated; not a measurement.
{"formula": "ZrAsO4", "space_group": "Cm", "property": "relaxed structure and formation energy", "method": {"name": "r²SCAN", "program": "dft", "known_error": "On oxides and halides in our tests, it missed measured formation enthalpies by 0.07 eV per atom and volumes by 1% on average. Its competing phases and elements may have used any of our builds. Put on one zero, their energies agreed within 0.13 meV per atom in nine of ten, but about one magnetic run in fifty ended in another state."}, "notes": ["A learned potential took the relaxation's first steps, and DFT finished it. No distortion of lower symmetry was looked for, except any that an order of spins or orbitals brings, so the crystal may be unstable against one.", "The hull is built from a list of measured and predicted phases of these elements, in the same method. Most of those were relaxed by a learned potential and then loosely by DFT, which in a few left the potential's cell as it was.", "In our tests the cohesive energies of 22 transition metals missed by 0.4 eV per atom on average, and a compound carries its elements' errors in proportion.", "A label such as Zr1 counts that element's sites, in the structure's order.", "The formation energy is relative to ω-Zr (lower in r²SCAN than its usual form), black As (not its usual form) and O₂ molecules.", "Our list of phases has no other structure of this formula, so none was compared.", "The gap in r²SCAN is typically 20 to 30% too narrow, by our tests."], "structure": {"cell": {"a": 8.721, "b": 6.669, "c": 6.525, "beta": 109.68}, "sites": [["Zr", "2a", 0, 0, 0], ["Zr", "2a", 0.4659, 0, 0.1937], ["As", "2a", 0.5447, 0, 0.7677], ["As", "2a", 0.9133, 0, 0.4271], ["O", "2a", 0.0278, 0, 0.689], ["O", "2a", 0.238, 0, 0.1572], ["O", "2a", 0.7157, 0, 0.3925], ["O", "2a", 0.7508, 0, 0.8863], ["O", "4b", 0.4712, 0.3129, 0.2909], ["O", "4b", 0.4924, 0.1815, 0.9395]], "relaxed_in": "r²SCAN", "before_relaxation": {"source": "a calculated one from the Open Quantum Materials Database", "space_group": "Cm", "cell": {"a": 8.713, "b": 6.689, "c": 6.525, "beta": 110.12}, "sites": [["Zr", "2a", 0, 0, 0], ["Zr", "2a", 0.467, 0, 0.1893], ["As", "2a", 0.54, 0, 0.755], ["As", "2a", 0.9163, 0, 0.4306], ["O", "2a", 0.0413, 0, 0.6944], ["O", "2a", 0.2401, 0, 0.1704], ["O", "2a", 0.7163, 0, 0.4031], ["O", "2a", 0.7492, 0, 0.8822], ["O", "4b", 0.4726, 0.3118, 0.2892], ["O", "4b", 0.4857, 0.1825, 0.9299]]}}, "values": {"formation_energy_eV_per_atom": -2.488, "energy_above_hull_meV_per_atom": 45, "cohesive_energy_eV_per_atom": 5.81, "band_gap_eV": 4.39, "gap_is_direct": false, "least_direct_gap_eV": 4.59, "density_g_per_cm3": 4.28, "volume_Å3_per_atom": 14.89, "magnetic_order": "none", "dimensions_of_bonding": 3, "is_polar": true, "nearest_neighbours_Å": {"As–O": 1.66, "Zr–O": 1.92}, "neighbours": {"Zr1": "7 O at 1.98 to 2.35 Å [ZrO₇ pentagonal bipyramid]", "Zr2": "6 O (1 at 1.92, 3 at 2.13 and 2 at 2.18 Å)", "As1": "3 O (1 at 1.70 and 2 at 1.81 Å) [AsO₃ trigonal pyramid]", "As2": "4 O (2 at 1.66 and 2 at 1.70 Å) [AsO₄ tetrahedron, angles 94 to 114°]", "O1, O3 and O4": "1 As at 1.66 to 1.70 Å and 1 Zr at 2.05 to 2.13 Å (As–O–Zr 139 to 175°)", "O2": "2 Zr at 1.92 and 1.98 Å (158° apart)", "O5 and O6": "1 As at 1.70 to 1.81 Å and 2 Zr at 2.13 to 2.35 Å"}, "shortest_distances_of_other_pairs_Å": {"Zr–Zr": 3.61}, "lowest_mixture_of_other_formulas": [{"formula": "Zr2O(AsO4)2", "space_group": "C2/m", "share_of_atoms": 0.542, "formation_energy_eV_per_atom": -2.461, "structure_is_by_analogy": true}, {"formula": "ZrO2", "space_group": "P2_1/c", "share_of_atoms": 0.25, "formation_energy_eV_per_atom": -3.742, "structure_is_from": "the Materials Project"}, {"formula": "As2O3", "space_group": "P2_1/c", "share_of_atoms": 0.208, "formation_energy_eV_per_atom": -1.265, "structure_is_from": "the Materials Project"}], "energy_above_that_mixture_meV_per_atom": 45}, "notes_on_the_results": {"notes": ["Through its 7 O, Zr1 shares edges with 2 Zr and 1 As, and corners with 1 Zr and 4 As. Through its 6 O, Zr2 shares edges with 2 Zr and 1 As, and corners with 1 Zr (Zr–O–Zr 158°) and 3 As. Through its 3 O, As1 shares an edge with 1 Zr, and corners with 3 Zr. Through its 4 O, As2 shares an edge with 1 Zr, and corners with 4 Zr.", "The relaxed crystal is itself among the listed phases, one from OQMD.", "No moments survive from a start with parallel spins.", "The band gap is indirect, from a point near k = (0, 0.37, 0.5) to a point near k = (0.68, 0, −0.18). The least direct gap lies at a point near k = (0.68, 0, −0.18). Here k is in the reciprocal axes of the conventional cell."]}, "run_times": {"relaxation_and_ground_state": ["The learned potential PET-MAD, first guess at the structure, which DFT may not use (12 atoms): 13 s on 4 vCPUs (AMD EPYC).", "r²SCAN single point, 2 runs (12 atoms): 17 s (48 k-points, spin-polarised) and 30 s (245 k-points) on 4 vCPUs (AMD EPYC).", "r²SCAN relaxation (12 atoms, 48 k-points, 7 steps): 20 s on 4 vCPUs (AMD EPYC).", "r²SCAN single point with band energies (12 atoms, 48 k-points, bands at 106 k-points): 11 s on 16 vCPUs (AMD EPYC).", "r²SCAN single point with band energies (12 atoms, 48 k-points, bands at 26 k-points): 15 s on 4 vCPUs (AMD EPYC).", "Together these used 9.3 vCPU-minutes."]}}